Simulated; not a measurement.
{"formula": "HoNiGe", "space_group": "Pnma", "property": "relaxed structure and formation energy", "method": {"name": "r²SCAN", "program": "our DFT code", "known_error": "On compounds of trivalent lanthanides with 4f in the core in our tests, it missed measured volumes by 1.5% and five formation enthalpies by 0.1 eV per atom on average. Its competing phases and elements may have used one too. Put on one zero, their energies agreed within 0.13 meV per atom in nine of ten, but about one magnetic run in fifty ended in another state."}, "notes": ["A learned potential took the relaxation's first steps, and DFT finished it. No distortion of lower symmetry was looked for, except any that an order of spins or orbitals brings, so the crystal may be unstable against one.", "The hull is built from a list of measured and predicted phases of these elements, in the same method. Most of those were relaxed by a learned potential and then loosely by DFT, which in a few left the potential's cell as it was.", "The states at the Fermi level are averaged over about 0.1 eV.", "The formation energy is relative to hcp Ho (taken without spin, though weak 5d moments would lower it by about 20 meV per atom), ferromagnetic fcc Ni and diamond Ge.", "Ho is calculated as trivalent, with its 4f electrons held in the core, so their moment and levels are left out. Its PAW file is pslibrary's, regenerated with an added f projector that was set by agreement with VASP.", "Holding 4f in the core leaves false steps in formation energy from one lanthanide to the next. The energy above the hull mostly cancels these steps. A frozen 4f shell overstates the lanthanides' contraction. In our r²SCAN tests against measured cells, insulators' volumes were typically 2% too large with Pr or Nd and 1 to 2% too small with Dy to Tm, against 0.5% too large with Y, La or Lu."], "values": {"formation_energy_eV_per_atom": -0.858, "energy_above_hull_meV_per_atom": 0, "band_gap_eV": 0.0, "states_at_fermi_level_per_eV_per_atom": 0.54, "unenhanced_sommerfeld_coefficient_mJ_per_K2_per_mol_of_atoms": 1.26, "density_g_per_cm3": 9.5, "volume_Å3_per_atom": 17.26, "magnetic_order_without_4f_moments": "none", "dimensions_of_bonding": 3, "is_polar": false, "nearest_neighbours_Å": {"Ni–Ge": 2.43, "Ho–Ni": 2.88}, "neighbours": {"Ho": "6 Ni at 2.88 to 3.15 Å, 6 Ge at 2.92 to 3.04 Å and 4 Ho (2 at 3.49 and 2 at 3.65 Å)", "Ni": "4 Ge (2 at 2.43, 1 at 2.49 and 1 at 2.67 Å) and 6 Ho at 2.88 to 3.15 Å", "Ge": "4 Ni (2 at 2.43, 1 at 2.49 and 1 at 2.67 Å) and 6 Ho at 2.92 to 3.04 Å"}, "shortest_distances_of_other_pairs_Å": {"Ni–Ni": 3.56, "Ge–Ge": 3.66}, "lowest_mixture_of_other_formulas": [{"formula": "Ho3Ni2Ge3", "space_group": "Cmcm", "share_of_atoms": 0.8, "formation_energy_eV_per_atom": -0.893, "structure_is_by_analogy": true}, {"formula": "HoNi4Ge", "space_group": "Cmmm", "share_of_atoms": 0.2, "formation_energy_eV_per_atom": -0.504, "structure_is_by_analogy": true}], "energy_above_that_mixture_meV_per_atom": -42}, "structure": {"cell": {"a": 6.861, "b": 4.189, "c": 7.207}, "sites": [["Ho", "4c", 0.0081, 0.25, 0.2074], ["Ni", "4c", 0.3085, 0.25, 0.9189], ["Ge", "4c", 0.198, 0.25, 0.5892]], "relaxed_in": "r²SCAN", "before_relaxation": {"source": "a calculated one from the Materials Project", "space_group": "Pnma", "cell": {"a": 6.859, "b": 4.19, "c": 7.211}, "sites": [["Ho", "4c", 0.0081, 0.25, 0.2077], ["Ni", "4c", 0.309, 0.25, 0.9188], ["Ge", "4c", 0.1982, 0.25, 0.5885]]}}, "notes_on_the_results": {"notes": ["Learned potentials relaxed some other structures of this formula and put them higher, and DFT didn't calculate them, so one may still be lower. The nearest are in space groups Imm2, Pmmn and P6_3/mmc, and are estimated to lie about 15, 20 and 30 meV per atom higher.", "The relaxed crystal is itself among the listed phases, one from the Materials Project, and the Materials Project or the COD lists a sample in its space group.", "No lower state came from starting with parallel or opposed spins."]}, "run_times": {"relaxation_and_ground_state": ["The learned potential PET-OMat, first guess at the structure, which DFT may not use (12 atoms): 8 s on 4 vCPUs (AMD EPYC).", "Our DFT code, r²SCAN single point, 7 runs (12 atoms): from 17 s (160 k-points, light settings) to 44 s (160 k-points, spin-polarised, light settings) on 4 vCPUs (AMD EPYC), summing to 3.4 min.", "Our DFT code, r²SCAN single point, 4 runs: from 13 s (12 atoms, 160 k-points, spin-polarised, light settings) to 34 s (24 atoms, 80 k-points, spin-polarised, light settings) on 16 vCPUs (AMD EPYC), summing to 90 s.", "Our DFT code, r²SCAN relaxation (12 atoms, 180 k-points, 6 steps): 18 s on 16 vCPUs (AMD EPYC).", "Our DFT code, r²SCAN single point with band energies (12 atoms, 224 k-points, bands at 204 k-points): 37 s on 16 vCPUs (AMD EPYC).", "Together these used 53 vCPU-minutes."]}}